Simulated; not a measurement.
{"formula": "SrLa2Ta2N6", "space_group": "I4/mmm", "property": "infrared spectrum", "method": {"name": "r²SCAN, from the harmonic vibrations at Γ and the Born charges", "program": "dft", "known_error": "In our tests of r²SCAN on 200 measured infrared and Raman lines of 41 crystals, half of the frequencies were within 1.6% and nine in ten within 7%, soft ones worst, but no intensity was compared with a measurement."}, "notes": ["By symmetry, the optical modes are 4A1g + B1g + 5Eg, seen in Raman spectra alone; 4A2u + 5Eu, seen in infrared spectra alone; and B2u, seen in neither.", "Only a few kinds of bond are examined in naming a mode's motion, so it may also stretch others.", "The lines are at their harmonic, transverse frequencies. Stability away from Γ wasn't calculated. Intensities are areas, averaged over directions and for a mole of the formula as it's written. A relative one has the largest as 100, and is null where symmetry forbids the line. Brackets give the direction of the field that is absorbed. Only the main shares of the kinetic energy are given.", "The values leave out spin–orbit coupling."], "caution": "The crystal's structure or ground state is in some doubt; see the notes after the results.", "values": {"infrared_active_lines": 9, "strongest_line_cm-1": 198, "its_intensity_km_per_mol": 14771, "total_intensity_km_per_mol": 25882, "highest_polar_longitudinal_frequency_cm-1": 844, "lines": [{"frequency_cm-1": 65, "symmetry": "Eg", "relative_intensity": null, "raman_active": true, "kinetic_energy": "Ta 53%, La 43%"}, {"frequency_cm-1": 113, "symmetry": "Eu (⊥ c)", "relative_intensity": 8, "raman_active": false, "kinetic_energy": "Sr 59%, La 34%"}, {"frequency_cm-1": 131, "symmetry": "A1g", "relative_intensity": null, "raman_active": true, "kinetic_energy": "Ta 77%"}, {"frequency_cm-1": 132, "symmetry": "Eg", "relative_intensity": null, "raman_active": true, "kinetic_energy": "La 53%, Ta 36%"}, {"frequency_cm-1": 140, "symmetry": "Eu (⊥ c)", "relative_intensity": 3, "raman_active": false, "kinetic_energy": "Ta 46%, La 29%, Sr 16%"}, {"frequency_cm-1": 144, "symmetry": "A2u (∥ c)", "relative_intensity": 5, "raman_active": false, "kinetic_energy": "Sr 37%, Ta 32%, La 22%"}, {"frequency_cm-1": 166, "symmetry": "A1g", "relative_intensity": null, "raman_active": true, "kinetic_energy": "La 87%"}, {"frequency_cm-1": 187, "symmetry": "A2u (∥ c)", "relative_intensity": 0, "raman_active": false, "kinetic_energy": "Sr 52%, La 43%"}, {"frequency_cm-1": 197, "symmetry": "Eg", "relative_intensity": null, "raman_active": true, "kinetic_energy": "N 93%"}, {"frequency_cm-1": 198, "symmetry": "Eu (⊥ c)", "relative_intensity": 100, "raman_active": false, "kinetic_energy": "N 83%"}, {"frequency_cm-1": 273, "symmetry": "Eu (⊥ c)", "relative_intensity": 0, "raman_active": false, "kinetic_energy": "N 92%"}, {"frequency_cm-1": 291, "symmetry": "B2u", "relative_intensity": null, "raman_active": false, "kinetic_energy": "N 100%"}, {"frequency_cm-1": 307, "symmetry": "Eg", "relative_intensity": null, "raman_active": true, "kinetic_energy": "N 93%"}, {"frequency_cm-1": 332, "symmetry": "B1g", "relative_intensity": null, "raman_active": true, "kinetic_energy": "N 100%"}, {"frequency_cm-1": 406, "symmetry": "A2u (∥ c)", "relative_intensity": 10, "raman_active": false, "kinetic_energy": "N 82%, Ta 17%"}, {"frequency_cm-1": 468, "symmetry": "A1g", "relative_intensity": null, "raman_active": true, "kinetic_energy": "N 94%"}, {"frequency_cm-1": 604, "symmetry": "Eg", "relative_intensity": null, "raman_active": true, "kinetic_energy": "N 99%", "motion": "stretches Ta–N"}, {"frequency_cm-1": 607, "symmetry": "Eu (⊥ c)", "relative_intensity": 38, "raman_active": false, "kinetic_energy": "N 99%", "motion": "stretches Ta–N"}, {"frequency_cm-1": 786, "symmetry": "A1g", "relative_intensity": null, "raman_active": true, "kinetic_energy": "N 95%", "motion": "stretches Ta–N"}, {"frequency_cm-1": 792, "symmetry": "A2u (∥ c)", "relative_intensity": 12, "raman_active": false, "kinetic_energy": "N 96%", "motion": "stretches Ta–N"}]}, "structure": {"cell": {"a": 4.079, "c": 20.369}, "sites": [["Sr", "2a", 0, 0, 0], ["La", "4e", 0, 0, 0.1794], ["Ta", "4e", 0, 0, 0.3957], ["N", "4e", 0, 0, 0.3021], ["N", "8g", 0, 0.5, 0.0895]], "relaxed_in": "r²SCAN", "starting_structure": "a calculated one, made by putting other elements into a structure from the Materials Project or the Crystallography Open Database and relaxing it with the learned potential PET-OMat"}, "ground_state": {"method": "r²SCAN", "program": "dft", "energy_above_hull_meV_per_atom": 0, "magnetic_order": "none"}, "notes_on_the_results": {"notes": ["The Born charges, as means over directions and each element's atoms, are 2.90 for Sr, 3.49 for La, 6.73 for Ta and −3.89 for N. A line's dipole needn't follow from the mean Born charges, since their principal values run from 2.16 to 4.38 for Sr, from 2.50 to 8.84 for Ta and from −7.12 to −2.14 for N.", "The remaining notes are on the crystal's structure and ground state.", "In r²SCAN, a gap as narrow as this crystal's is often half the real one, or less."]}, "run_times": {"this_property": ["r²SCAN DFPT Γ-point phonons, permittivity and Born charges with their ground state (11 atoms, 243 k-points, further k-points of its own for the field's response): 55 s on 16 vCPUs (AMD EPYC)."]}}